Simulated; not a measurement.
{"formula": "SrNb8O14", "space_group": "Pbam", "property": "Bader charges", "method": {"name": "r²SCAN, with Bader's analysis of the density", "program": "our DFT code", "known_error": "In our tests on over 100 crystals, our DFT code's and VASP's mean charges of an element differed by 0.01 e in the median, and by about 0.3 e at most, in perchlorates, where our DFT code's match a calculation with all the electrons."}, "notes": ["Sites are numbered by element in the order of the structure's list, and are given only where an element's atoms differ by 0.05 e or more.", "A Bader charge is not an oxidation state: in a salt it's usually smaller, and in an alloy it also counts how the atoms share the space.", "Our own script averages the atoms' charges, and gives any maximum of the density on a bond between two like atoms of a non-metal or metalloid to those atoms."], "caution": "The crystal's structure or ground state is in some doubt; see the notes after the results.", "values": {"mean_charges_e": {"Sr": 1.69, "Nb": 2.01, "O": -1.27}, "charges_of_unlike_sites_e": {"Nb1": 1.76, "Nb2": 2.82, "Nb3": 1.73, "O1": -1.25, "O2": -1.32, "O3": -1.28, "O4": -1.21, "O5": -1.26, "O6": -1.3}, "mean_basin_volumes_Å3": {"Sr": 16.9, "Nb": 11.1, "O": 12.7}}, "structure": {"cell": {"a": 9.255, "b": 10.281, "c": 5.949}, "sites": [["Sr", "2a", 0, 0, 0], ["Nb", "4g", 0.1195, 0.335, 0], ["Nb", "4h", 0.117, 0.8371, 0.5], ["Nb", "8i", 0.1253, 0.5767, 0.2313], ["O", "2b", 0, 0, 0.5], ["O", "2d", 0, 0.5, 0.5], ["O", "4g", 0.2365, 0.1514, 0], ["O", "4h", 0.233, 0.6802, 0.5], ["O", "8i", 0.0057, 0.7537, 0.2466], ["O", "8i", 0.2393, 0.9136, 0.2468]], "relaxed_in": "r²SCAN", "starting_structure": "a measured one from the Crystallography Open Database"}, "ground_state": {"method": "r²SCAN", "program": "our DFT code", "energy_above_hull_meV_per_atom": 0, "magnetic_order": "none"}, "notes_on_the_results": {"notes": ["The remaining notes are on the crystal's structure and ground state.", "In r²SCAN, a gap as narrow as this crystal's is often half the real one, or less."]}, "run_times": {"this_property": ["Our DFT code, r²SCAN single point with Bader charges (46 atoms, 72 k-points): 23 s on 16 vCPUs (AMD EPYC)."]}}